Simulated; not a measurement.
{"formula": "BaTeS3", "space_group": "Pnma", "property": "point defect", "of": {"defect": "Dy on Te's site"}, "method": {"name": "HSE06 supercell at one k-point, with the atoms held where r²SCAN+rVV10 left them after a search in PBEsol, and corrected for its size, with the 4f electrons of Dy held in the core, as many as Dy³⁺ has", "program": "VASP 6.6.1, with our DFT code for the band gap and the permittivities, and pydefect 0.10.1 for the correction", "known_error": "This sort of defect wasn't checked systematically, but donors' levels deeper than 0.1 eV were 0.3 eV from measured ones on average, and anion vacancies' 0.5 eV; any level at which the 4f shell of Dy gains or loses an electron is missing, and so is any charge that needs one."}, "notes": ["Charges from +3 to −1 were calculated, in a supercell of 60 atoms whose images lie 10.2 Å apart. There, at one mean-value k-point, away from Γ, VASP relaxed 16 defect structures with PBEsol, and then, with r²SCAN+rVV10, the best at each charge that the defect held. A relaxation stops, often at its first step in the second functional, once it is predicted to gain under 4 meV more in the first or 8 meV in the second, and that gain is counted. One that runs out of steps may have up to 50 meV left. The size correction (after Kumagai and Oba) uses a static permittivity of 11.0 to 17.4 by axis.", "The 4f electrons of Dy are held in the core, so any band edge, level or trapping that they would bring is left out.", "This Dy has no valence electron left to give once the defect's charge is −1, so at +1 and +3 the further holes are on the host's atoms. Only the nearest neighbours are listed, so longer bonds may be left out.", "The remaining notes are on the crystal's structure and ground state.", "The gap in r²SCAN+rVV10 is typically 20 to 30% too narrow, by our tests."], "caution": "Some of these results are doubtful; see the notes after them.", "values": {"host_band_gap_eV": 2.68, "stable_charges": null, "transition_levels": [{"charges": "+3/+1", "above_valence_band_eV": null, "below_conduction_band_eV": null}, {"charges": "+1/-1", "above_valence_band_eV": 1.12, "below_conduction_band_eV": 1.56}]}, "structure": {"cell": {"a": 7.435, "b": 6.912, "c": 10.981}, "sites": [["Ba", "4c", 0.245, 0.25, 0.0869], ["Te", "4c", 0.4767, 0.25, 0.7552], ["S", "4c", 0.1309, 0.25, 0.5556], ["S", "8d", 0.1232, 0.514, 0.8416]], "relaxed_in": "r²SCAN+rVV10", "starting_structure": "a calculated one from the Materials Project"}, "ground_state": {"method": "r²SCAN+rVV10", "program": "our DFT code", "energy_above_hull_meV_per_atom": 0, "magnetic_order": "none"}, "notes_on_the_results": {"notes": ["VASP then ran HSE06 on five of the defect's structures and on the perfect cell, with the atoms held. Those are the states that were stable in r²SCAN or might become so, and the hybrid hasn't tested any other charge. The valence-band top is the perfect cell's highest level, moved by r²SCAN's step from its k-point to the true top, and the gap of 2.7 eV is HSE06's by our DFT code. These values leave out spin–orbit coupling, which narrows the ground state's gap by 0.03 eV.", "As the Fermi level rises through the gap, the defect's charge seems to go from +3 to +1, then −1. (+3/+1) isn't settled: at a charge of +2, its electron might trap itself in so polar a crystal, and no distortion that would trap it was calculated. Whatever that state's energy, the charges +3 and +1 cross 0.34 eV above the valence-band top and 2.34 eV below the conduction-band bottom. The charge of +1 may not be stable at all, since the state at a charge of +2 may lie lower. (+1/−1) lies 1.12 eV above the valence-band top and 1.56 eV below the conduction-band bottom. It takes more than one electron at once (negative U), and there the charge 0 lies 0.63 eV higher.", "Counting from the valence-band top, the study from r²SCAN+rVV10's energies, in the same gap, has (+3/+1) unsettled at 0.24 eV; (+1/−1) at 0.97 eV.", "At a charge of −1, it has 6 S at 2.56 to 3.02 Å, where Te had 3 S at 2.38 Å, and lies 0.3 Å off the site. At a charge of +1, it has 6 S at 2.52 to 3.01 Å, where Te had 3 S at 2.38 Å, and lies 0.8 Å off the site, and 2 S atoms have moved 0.8 to 0.9 Å off their sites, and two S have formed a bond of 2.11 Å. At a charge of +3, it has 6 S at 2.52 to 2.92 Å, where Te had 3 S at 2.38 Å, and lies 0.8 Å off the site, and 2 S atoms have moved 1.1 to 1.4 Å off their sites, and two S have formed a bond of 2.08 Å.", "HSE06 often makes so wide a gap too narrow, by a few tenths of an eV or, in the widest, by over 2 eV, so levels may lie further from one edge or both than is given, and one just inside the true gap may be missed."]}, "run_times": {"this_property": ["Our DFT code, r²SCAN single point, 2 runs (20 atoms): 11 s (24 k-points) and 19 s (72 k-points) on 4 vCPUs (AMD EPYC).", "Our DFT code, r²SCAN single point with band energies, 2 runs (20 atoms, 24 k-points): 7 s (bands at 16 k-points) and 10 s (bands at 44 k-points) on 16 vCPUs (AMD EPYC).", "Our DFT code, r²SCAN single point with band energies (20 atoms, 24 k-points, bands at 14 k-points): 16 s on 4 vCPUs (AMD EPYC).", "Our DFT code, HSE06 single point with band energies (20 atoms, 24 k-points, bands at 3 k-points): 2.4 min on 32 vCPUs (AMD EPYC).", "Our DFT code, r²SCAN single point with band energies (20 atoms, 54 k-points, bands at 4 k-points): 27 s on 4 vCPUs (AMD EPYC).", "Our DFT code, r²SCAN DFPT Γ-point phonons, permittivity and Born charges with their ground state (20 atoms, 36 k-points, 75-point k-mesh for the density and further k-points of its own for the field's response): 2.1 min on 16 vCPUs (AMD EPYC).", "Our DFT code, r²SCAN DFPT Γ-point phonons with their ground state (20 atoms, 96 k-points): 2.2 min on 16 vCPUs (AMD EPYC).", "pydefect, finite-size charge corrections, 24 runs: 2 to 3 s each on 4 vCPUs, summing to 57 s.", "Its runs, timed or not, include those on the perfect crystal, and the semilocal search for the defect's structures."]}}